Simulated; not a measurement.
{"formula": "NpO2(SO4)", "space_group": "P2_1/c", "property": "relaxed structure and formation energy", "method": {"name": "r²SCAN", "program": "dft", "known_error": "On compounds of Pa to Cm in our tests, with or without rVV10, it missed over 50 measured formation enthalpies by 0.07 to 0.08 eV per atom and 147 volumes by 2.2% on average."}, "notes": ["The values with spin–orbit coupling rest on a further run, with no atom moved and the spins started along c. All the others leave it out. With Pa to Cm we haven't tested the coupling's effect on the formation energy against measurement, and it can differ much between functionals and between programs.", "The hull is built from a list of measured and predicted phases of these elements, in the same method. Most of those were relaxed by a learned potential and then loosely by DFT, which in a few left the potential's cell as it was.", "In our tests the cohesive energies of Th to Cm missed by up to 1 eV per atom.", "A label such as O1 counts that element's sites, in the structure's order.", "Our list of phases has no other structure of this formula, so none was compared.", "A partly filled 5f shell has several states in r²SCAN, and a calculation can end in one that is up to 0.1 eV per atom above the lowest, with another gap and another ranking of the magnetic orders.", "The moments on neptunium are the spins alone, without the orbital moment, which opposes the spin and is usually as large or larger. The real moments on neptunium, and their order, may be quite different, or they may vanish.", "Neptunium has no stable isotope, so this crystal is radioactive.", "With spin–orbit coupling a gap in r²SCAN is usually too narrow, so it needn't be nearer the real one than the gap without.", "r²SCAN can choose the wrong magnetic order, or give one to a crystal that really has none."], "caution": "Some of these results are doubtful; see the notes after them.", "values": {"formation_energy_eV_per_atom": -2.226, "energy_above_hull_meV_per_atom": 0, "cohesive_energy_eV_per_atom": 5.27, "band_gap_eV": 1.11, "gap_is_direct": true, "least_direct_gap_eV": 1.11, "density_g_per_cm3": 4.92, "volume_Å3_per_atom": 15.39, "magnetic_order": "ferromagnetic", "kind_of_order_is_decided_in_this_method": false, "net_moment_μB_per_formula_unit": 1.0, "formation_energy_with_spin_orbit_eV_per_atom": -2.236, "band_gap_with_spin_orbit_eV": 0.75, "dimensions_of_bonding": 3, "is_polar": false, "nearest_neighbours_Å": {"S–O": 1.47, "Np–O": 1.73}, "neighbours": {"Np": "7 O (2 at 1.73 to 1.78 and 5 at 2.30 to 2.55 Å, the nearest two 179° apart) [distorted NpO₇ pentagonal bipyramid]", "S": "4 O (3 at 1.47 and 1 at 1.48 Å)", "O1": "2 Np at 1.78 and 2.55 Å (147° apart)", "O2, O4, O5 and O6": "1 S at 1.47 to 1.48 Å and 1 Np at 2.30 to 2.35 Å", "O3": "1 Np at 1.73 Å"}, "lowest_mixture_of_other_formulas": [{"formula": "NpS2O9", "space_group": "P-1", "share_of_atoms": 0.75, "formation_energy_eV_per_atom": -1.88, "structure_is_by_analogy": true}, {"formula": "NpO3", "space_group": "I4/mcm", "share_of_atoms": 0.25, "formation_energy_eV_per_atom": -2.971, "structure_is_by_analogy": true}], "energy_above_that_mixture_meV_per_atom": -73}, "structure": {"cell": {"a": 6.753, "b": 5.831, "c": 12.816, "beta": 102.67}, "sites": [["Np", "4e", 0.1854, 0.2334, 0.3371], ["S", "4e", 0.2792, 0.5404, 0.1044], ["O", "4e", 0.1048, 0.5321, 0.7736], ["O", "4e", 0.1097, 0.7053, 0.0951], ["O", "4e", 0.2577, 0.4947, 0.3983], ["O", "4e", 0.2472, 0.1577, 0.6703], ["O", "4e", 0.2884, 0.0413, 0.4968], ["O", "4e", 0.4703, 0.6562, 0.1529]], "relaxed_in": "r²SCAN", "before_relaxation": {"source": "a guess, made by putting other elements into another crystal's structure, and relaxing or resizing it with learned potentials", "space_group": "P2_1/c", "cell": {"a": 6.783, "b": 5.784, "c": 12.889, "beta": 103.04}, "sites": [["Np", "4e", 0.1818, 0.2433, 0.3396], ["S", "4e", 0.2817, 0.5466, 0.1058], ["O", "4e", 0.1009, 0.5251, 0.773], ["O", "4e", 0.1156, 0.7141, 0.0977], ["O", "4e", 0.2488, 0.5103, 0.4023], ["O", "4e", 0.2594, 0.141, 0.6793], ["O", "4e", 0.2767, 0.0516, 0.5003], ["O", "4e", 0.4744, 0.6658, 0.1445]]}}, "notes_on_the_results": {"notes": ["DFT reaches this structure both by itself and after a learned potential has taken the relaxation's first steps. No distortion of lower symmetry was looked for, except any that an order of spins or orbitals brings, so the crystal may be unstable against one.", "The lowest orders that were compared lie within 1 meV per magnetic atom of each other, so in this method the crystal would order only below about 10 K, if at all, unless other pairs of spins couple more strongly.", "Through its 7 O, Np shares corners with 2 Np and 4 S. Through its 4 O, S shares corners with 4 Np.", "The formation energy is relative to α-Np, orthorhombic S₈ and O₂ molecules.", "The relaxed crystal is itself among the listed phases, one built by analogy with a form of USO₆.", "The magnetic order is undecided, since the lowest states are too close to rank with confidence.", "The band gap is direct, at a point near k = (0.29, 0.04, −0.04). Both edges of the gap belong to the majority spin. The valence bands are as high at a point near k = (0, 0.29, 0), to within 0.01 eV. r²SCAN puts the filled 5f levels of neptunium too high and the empty ones too low, so the real gap may be much wider than r²SCAN's, as it was by 1.5 to 2 eV in our tests of three dioxides. Here k is in the reciprocal axes of the conventional cell."]}, "run_times": {"relaxation_and_ground_state": ["The learned potential PET-OMat, first guess at the structure, which DFT may not use (32 atoms): 13 s on 4 vCPUs (Intel Xeon).", "r²SCAN single point, 34 runs (spin-polarised): from 20 s (32 atoms, 24 k-points, light settings) to 4.8 min (32 atoms, 105 k-points) on 16 vCPUs (Intel Xeon), summing to 48 min.", "r²SCAN single point (32 atoms, 24 k-points, light settings): 41 s on 4 vCPUs (Intel Xeon).", "r²SCAN relaxation, 2 runs (32 atoms, spin-polarised, 9 steps): 95 s (12 k-points) and 4.6 min (24 k-points) on 16 vCPUs (Intel Xeon).", "r²SCAN single point with band energies, 4 runs (32 atoms, spin-polarised): from 57 s (12 k-points, bands at 22 k-points) to 4.8 min (105 k-points, bands at 78 k-points) on 16 vCPUs (Intel Xeon), summing to 10 min.", "r²SCAN+SOC single point with band energies, 2 runs (32 atoms, 12 k-points): 4.8 min (bands at 22 k-points) and 50 min (with a search for the band edges over many further k-points) on 16 vCPUs (Intel Xeon).", "Together these used 32 vCPU-hours."]}}